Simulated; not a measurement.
{"film": "amorphous In–Ga–Zn oxide (In:Ga:Zn = 5:1:6)", "defect": "one added F", "series": "Added F atoms in amorphous In–Ga–Zn oxide (In:Ga:Zn = 5:1:6), from site to site", "method": "Plane-wave PAW DFT in our DFT code, at the one k-point (¼, ¼, ¼) and at the film's own fixed lattice. r²SCAN found the structures, with the middle of a smooth cutoff at 330 eV in the searches and then at 540 eV. HSE06, DD-PBE0 and HISS are single points at those structures, at 510 eV. DD-PBE0 has 1/ε∞ = 0.256 of exact exchange, by the film's calculated ε∞, and HISS is a double range-separated hybrid. An even number of electrons was relaxed without spin, and then tested for a lower magnetic state in r²SCAN, but not in the hybrids. \"HSE06, relaxed\" is no single point, but has each structure converged again in HSE06. At each charge DFT relaxed starting structures about the site. Where a first round of those gave a form of the wanted sort, with an even number of electrons, a learned potential proposed more. The lowest form of that sort was taken, which needn't be the lowest in the cell. Where hops were searched, it then settled, step by step, into any lower minimum that it reaches with its charge kept, either over less than 0.2 eV or, if that minimum is no hop away, by a way no higher than its lowest hop. The film wasn't annealed about it. Only the ion F⁻ was searched, between the film's atoms or in the place of an O that it pushes out. The first starts lay within about 3.5 Å of the chosen O, and were followed wherever they relaxed to. A formation energy has the Fermi level at the same method's conduction edge, counts F from ½F₂ at rest, and has Kumagai and Oba's correction for a charge's images. The edges are from a 2×2×2 mesh through Γ. Electrons that spread over more than a quarter of the atoms are the band's, and give no value. Atoms' charges and spins, lengths and harmonic wavenumbers are r²SCAN's, the last with all but the defect's own atoms held. A free energy adds the ideal gases, those atoms' modes and an O₂'s spin states, less the chosen O's three modes for each O of the film that those atoms include or replace, and no other change in the film's vibrations or edges. To see whether the glass itself had relaxed, each of r²SCAN's forms was undone and relaxed, which can miss a gain. A form one hop away wasn't, and may include one. It's the end of a hop that was recorded, and others may end lower. In, Ga and Zn count as bonded to O, F or N within 2.65, 2.35 and 2.5 Å, and to Cl within 0.35 more. Two anions are bonded within 2.1 Å, or 2.3 with Cl. A metal's count of O leaves out an added O₂. Its bond to O is broken or made if it passes that length by 0.15 Å on both sides. Coordinates are in Å from the middle of the defect's anions, or from the O that has most of a lone hole, as are a form's distances to the chosen site and to other forms. The film's change leaves out any atom that is added or taken out, with its bonds.", "film's_making": "The film is modelled by 7 cubic, periodic and stoichiometric cells of 162 atoms, with no surface and no hydrogen of their own. A learned potential cooled each from a melt, at 10 K/ps from 1,900 to 700 K, at no pressure. 1 more of this film's cells was dropped for beginning to crystallise. r²SCAN relaxed the cells to zero pressure, though a cube keeps a shear stress of about 1 GPa, and aged them: it put a vacancy (neutral, and +2) or a proton at each O, or a hydride beside each metal atom, relaxed, undid that and relaxed again, and kept any form that was over 0.04 eV lower with no O–O or metal–metal bond. A wider search can still find lower ones. A sputtered or ALD film isn't made so, and its structure may differ.", "known_errors": "At 30 sites of ten such defects in three compositions, r²SCAN's search was repeated with up to twice the starts and other random shakes. Of their 55 forms, 51 kept their energy within 0.05 eV. The other four differed by 0.3 to 0.5 eV (20 to 35% of r²SCAN's mean gap), two each way, so a search can miss a lower form. In cells four times as large, relaxed again in r²SCAN at the lower cutoff and with no new search, 55 formation energies moved by 0.13 eV, and 39 levels by 0.12 (root mean squares; both about 9% of that gap). Those of charged added O, of two holes and of two trapped electrons moved by up to 0.5. At the same structures, 16 r²SCAN levels differed in VASP by 0.04 eV, and 47 formation energies by 0.08 (root mean squares; 3 and 6% of that gap).", "lab_check": "No energy or level of this defect in an amorphous film was compared with a measurement, so those and their trends with composition are unchecked. In crystals, the enthalpies of making ZnF₂ and GaF₃ from their metals' oxides and F₂, with O₂ given off, were compared with measured ones, at 298 K and with r²SCAN's harmonic modes. HSE06's were 2.5% off (0.05 eV for each F; a root mean square), within our bar of 0.2 eV, r²SCAN's and DD-PBE0's 3%, and HISS's 6%. HSE06's gap of amorphous InGaZnO₄ is 21% under measured ones, and DD-PBE0's and HISS's are 8 to 9% over.", "cell": {"atoms": "In30 Ga6 Zn36 O90", "side_Å": 12.75, "film's_density_g/cm³": 6.14}, "site": "cell 6, site 120, an O that was chosen at random, apart from its cell's others", "cell's_gap_eV": {"r²SCAN": 1.11, "HSE06": 2.22, "DD-PBE0": 2.97, "HISS": 3.1, "HSE06, relaxed": 2.29}, "calculated_static_permittivity_in_the_correction": 13.6, "charges": [{"charge": "−1", "starting_structures": "45", "it_is": "a fluoride ion", "its_anions": [{"atom": "F", "its_metals_(and_how_many_O_each_has)": "In at 2.09 Å (4 O), Zn at 2.09 Å (3 O)", "Bader_charge_e": -0.8}], "from_the_chosen_site_Å": 5.1, "film's_change": {"furthest_move": "O by 1.09 Å", "move_over_0.5_Å": "4 O", "bonds_broken": "2 In–O and 3 Zn–O", "bonds_made": "2 In–O and 4 Zn–O"}, "atoms_within_3.5_Å_xyz": "F 0.00 0.00 0.00; In -1.20 -1.67 -0.39; Zn 0.14 1.99 0.63; Zn 1.99 0.49 -1.52; Zn -1.78 0.21 2.03; O -0.21 1.30 2.37; O 0.51 -2.68 0.36; O 1.59 2.18 -0.58; O 0.63 -0.31 -2.67; O -2.72 -0.46 0.46; O 3.08 -0.49 -0.19; Zn 0.32 -2.15 2.42; O -1.47 2.91 -0.07; Zn 2.31 -2.30 -0.31", "its_own_atoms'_wavenumbers_cm⁻¹": [432, 220, 151], "formation_energy_eV": {"r²SCAN": -2.97, "HSE06": -2.99, "DD-PBE0": -3.34, "HISS": -3.73, "HSE06, relaxed": -3.01}, "of_which_the_images'_correction_in_r²SCAN_eV": 0.08, "to_add_for_a_free_energy_eV": {"against": "1 bar of F₂", "100 °C": 0.31}}], "note_on_the_runs": "A run of rough relaxations has up to four, with the time of all and the steps of the longest.", "run_times": ["rough r²SCAN relaxations of a search, in our DFT code, 14 runs (162 to 163 atoms): 172 to 769 s each on 4 vCPUs (AMD EPYC, Intel Xeon).", "relaxations with a learned potential, and not DFT (163 atoms): 6 s on one shared H100.", "r²SCAN relaxation and single point, in our DFT code, 2 runs (162 to 163 atoms): 205 to 503 s each on 8 vCPUs (AMD EPYC, Intel Xeon).", "single points in HSE06, DD-PBE0, HISS, with the search for lower states, in our DFT code (163 atoms): 54 s on one H100.", "HSE06 relaxation and single point, in our DFT code (163 atoms): 21 s on one H100.", "r²SCAN force constants by finite differences, in our DFT code, 2 runs (162 to 163 atoms): 235 to 281 s each on 8 vCPUs (AMD EPYC, Intel Xeon).", "the molecule F₂ in each method, with its modes, in our DFT code (2 atoms): 209 s on 8 vCPUs (AMD EPYC 9755).", "rough r²SCAN relaxations of a search, in our DFT code (162 atoms): 48 s on 8 vCPUs (AMD EPYC).", "single points in HSE06, DD-PBE0, HISS, with the search for lower states, in our DFT code (162 atoms): 60 s on one H200.", "HSE06 relaxation and single point, in our DFT code (162 atoms): 27 s on one H200.", "single points in r²SCAN, HSE06, DD-PBE0, HISS, with the search for lower states, in our DFT code (162 atoms): 116 s on one H200.", "single points in HSE06, with the search for lower states, in our DFT code (162 atoms): 39 s on one H200."]}